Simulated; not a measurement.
{"formula": "ZnSnP2", "space_group": "P-4m2", "property": "large polarons", "method": {"name": "r²SCAN, by Fröhlich's model and Feynman's solution of it, from the band masses, the Born charges and the vibrations at Γ", "program": "dft", "known_error": "In our tests on six simple semiconductors and halides, the electrons' coupling lay within 20% of the value that follows from measurements in five (listed by Devreese, arXiv:cond-mat/0004497) and was half of it in CuCl (whose measured phonon we took from memory), and holes, edges of d or f bands and compounds of Pb, Bi or Po weren't tested."}, "notes": ["Spin–orbit coupling is left out. Where an edge is made of the levels of Sn, other than s levels, it can change that carrier's mass severalfold, and the other values change with the mass.", "Masses are in electron masses, at the polar phonons' energy from each band edge, and α is the Fröhlich coupling. The model leaves out short-range forces, which can trap a carrier whatever its α."], "caution": "Some of these results are doubtful; see the notes after them.", "values": {"electron_frohlich_coupling": 0.129, "electron_polaron_binding_meV": 5.3, "electron_polaron_mass_m_e": 0.19, "hole_frohlich_coupling": 0.185, "hole_polaron_binding_meV": 7.6, "hole_polaron_mass_m_e": 0.38, "mean_longitudinal_polar_phonon_meV": 41}, "structure": {"cell": {"a": 4.004, "c": 5.634}, "sites": [["Zn", "1a", 0, 0, 0], ["Sn", "1c", 0.5, 0.5, 0.5], ["P", "2g", 0, 0.5, 0.2269]], "relaxed_in": "r²SCAN", "starting_structure": "a calculated one from the Alexandria database"}, "ground_state": {"method": "r²SCAN", "program": "dft", "energy_above_hull_meV_per_atom": 0, "magnetic_order": "none"}, "notes_on_the_results": {"notes": ["ε∞ is 10.66 and ε₀ is 12.9, and 1/ε∞ − 1/ε₀, as a mean over directions, is 0.0163. The longitudinal polar modes that screen most lie at about 42 meV.", "Electrons, at R: the conductivity mass is 0.18, and α uses ⟨√m⟩² = 0.19. Summed over the polar modes, α is 0.13, and with a mean phonon of 41 meV the length √(ħ/2mω) is 22.4 Å. The polaron is bound by 5.3 meV, and its mass is 0.19. Another valley at Γ, 0.07 eV further from the gap, is left out.", "Holes, at Γ: the conductivity mass is 0.37, and α uses ⟨√m⟩² = 0.38, over 2 bands. Summed over the polar modes, α is 0.18, and with a mean phonon of 41 meV the length √(ħ/2mω) is 15.6 Å. The polaron is bound by 7.6 meV, and its mass is 0.38. With the band's anisotropy, the coupling adds to the polaron's mass, to first order, as α = 0.22 would in a round band. By direction and band, the masses run from about 0.071 to 2.5 or more, so one mass stands for them only roughly.", "Each band within 0.12 eV of an edge is calculated out to 0.4 Å⁻¹ from it, and interpolated smoothly between the calculated directions. The conductivity mass is from the carriers' mean squared speed in those bands, by Boltzmann's weights. Their kT is set to two fifths of the phonons' energy, so that a parabolic band's current would be carried at that energy.", "For the coupling and the range of masses, a band is taken as a parabola in each direction, which understates α and the polaron's mass where it flattens further out. Where it doesn't reach the phonons' energy, the parabola is fitted where it comes nearest to that, and is rough. In the coupling, a split-off band counts by its Boltzmann factor at 300 K, or is left out if it's over 0.04 eV away and flat in some direction. A polaron's mass is the conductivity mass times the factor that Feynman's whole solution gives for the ellipsoid that best fits its band.", "With so narrow a calculated gap, ε∞ and a light band's mass can be far off, and the polarons' values with them.", "The remaining notes are on the crystal's structure and ground state.", "At its size, the gap in r²SCAN is typically 20 to 40% too narrow, by our tests, and can be under half the real one."]}, "run_times": {"this_property": ["r²SCAN DFPT Γ-point phonons, permittivity and Born charges with their ground state (4 atoms, 256 k-points, further k-points of its own for the field's response): 64 s on 4 vCPUs (AMD EPYC).", "r²SCAN single point with band energies, 5 runs (4 atoms, 256 k-points): from 7 s (bands at 3 k-points) to 17 s (bands at 49 k-points) on 4 vCPUs, summing to 49 s.", "Together these used 7.5 vCPU-minutes."]}}